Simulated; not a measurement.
{"formula": "SnTe2S6", "space_group": "C2/m", "property": "electronic permittivity and Born charges", "method": {"name": "HSE06 perturbation theory, with the ions held, on the structure from r²SCAN+rVV10", "program": "dft", "known_error": "In our tests of HSE06 on 19 crystals without moments, the electronic permittivity was typically 2% from the measured one, and at worst 35% too low."}, "notes": ["The indices and the reflectance, at normal incidence, hold well below the gap and above the vibrations, and the polarisability is by Clausius and Mossotti's relation. A single permittivity is a mean over directions, and the single index and the reflectance follow from the mean electronic permittivity. The principal indices are listed lowest first, and the birefringence is their spread.", "Tensors have x along a and y in the plane of a and b, and a Born tensor is that of the atom at its site's listed position, with a row for each direction of the field. An element's sites are numbered in the structure's order.", "The values leave out spin–orbit coupling.", "The remaining notes are on the crystal's structure and ground state.", "Without spin–orbit coupling, a narrow gap in r²SCAN+rVV10 of a compound of Sb, Te, Hg or Tl can be too wide as well as too narrow."], "caution": "Some of these results are doubtful; see the notes after them.", "structure": {"cell": {"a": 16.111, "b": 3.753, "c": 7.366, "beta": 100.21}, "sites": [["Sn", "2a", 0, 0, 0], ["Te", "4i", 0.3361, 0, 0.6772], ["S", "4i", 0.1585, 0, 0.0524], ["S", "4i", 0.1547, 0, 0.5658], ["S", "4i", 0.4973, 0, 0.7528]], "relaxed_in": "r²SCAN+rVV10", "starting_structure": "a calculated one from the Alexandria database"}, "values": {"electronic_permittivity": 10.7, "refractive_index": 3.26, "principal_refractive_indices": [2.416, 3.537, 3.689], "birefringence": 1.273, "reflectance_below_the_gap": 0.282, "electronic_polarisability_Å3_per_formula_unit": 39.9, "electronic_permittivity_tensor": [[8.67, 0, 3.3], [0, 13.6, 0], [3.3, 0, 9.67]], "born_charges_e": [{"site": "Sn", "mean": 4.39, "tensor": [[3.19, 0, 3.34], [0, 4.93, 0], [2.54, 0, 5.05]]}, {"site": "Te", "mean": 6.04, "tensor": [[4.09, 0, 2.61], [0, 9.54, 0], [2.68, 0, 4.49]]}, {"site": "S1", "mean": -2.92, "tensor": [[-1.11, 0, -1.24], [0, -4.96, 0], [-0.66, 0, -2.68]]}, {"site": "S2", "mean": -3.04, "tensor": [[-1.81, 0, -1.37], [0, -5.03, 0], [-1.21, 0, -2.27]]}, {"site": "S3", "mean": -2.28, "tensor": [[-2.77, 0, -1.67], [0, -2.01, 0], [-2.07, 0, -2.06]]}]}, "ground_state": {"method": "r²SCAN+rVV10", "program": "dft", "energy_above_hull_meV_per_atom": 63, "magnetic_order": "none"}, "notes_on_the_results": {"notes": ["Those differ slightly, which adds to the error of any difference between the runs, and can by itself fail a check.", "The field's first k-mesh was too coarse, so HSE06's response is from a finer one.", "Light that passes straight through the layers has indices of 3.534 and 3.689, which differ by 0.156.", "Where the gap without exact exchange is narrow or closed, as it is here, HSE06's electronic permittivity can be far off.", "The structure's stability wasn't tested in HSE06. In r²SCAN+rVV10 a vibration at Γ is imaginary, at 65i cm⁻¹."]}, "run_times": {"this_property": ["HSE06 single point (9 atoms, 36 k-points): 13 s on 16 vCPUs (Intel Xeon).", "HSE06 DFPT permittivity and Born charges with their ground state (9 atoms, 36 k-points): 19 min on 16 vCPUs (Intel Xeon).", "r²SCAN DFPT permittivity and Born charges with their ground state (9 atoms, 36 k-points): 55 s on 16 vCPUs (Intel Xeon).", "r²SCAN DFPT permittivity and Born charges with their ground state (9 atoms, 120 k-points, further k-points of its own for the field's response): 57 s on 16 vCPUs (AMD EPYC).", "HSE06 DFPT permittivity and Born charges with their ground state (9 atoms, 162 k-points, further k-points of its own for the field's response): 5.0 min on 32 vCPUs (Intel Xeon).", "Together these used 8.2 vCPU-hours."]}}